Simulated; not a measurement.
{"formula": "IrPt5", "space_group": "C2/m", "property": "Mössbauer parameters", "of": {"nucleus": "193Ir"}, "method": {"name": "r²SCAN", "program": "dft", "known_error": "These runs use's own PAW data, which differ from the ground state's."}, "notes": ["Spin–orbit coupling is left out, which can move the gradients at and beside Ir and Pt. In our tests it moved some heavy elements' by next to nothing, and Bi's in Bi₂Se₃ by over half."], "structure": {"cell": {"a": 9.191, "b": 2.774, "c": 7.856, "beta": 115.17}, "sites": [["Ir", "2a", 0, 0, 0], ["Pt", "2c", 0, 0, 0.5], ["Pt", "4i", 0.3315, 0, 0.6715], ["Pt", "4i", 0.3374, 0, 0.163]], "relaxed_in": "r²SCAN", "starting_structure": "a calculated one from the Alexandria database"}, "values": {"sites": {"Ir": {"isomer_shift_mm_per_s": -0.53, "quadrupole_splitting_mm_per_s": -0.31, "Vzz_1e21_V_per_m2": -1.98, "asymmetry": 0.38, "Vzz_axis": "at 89° to its shortest bond (to Pt)"}}}, "ground_state": {"method": "r²SCAN", "program": "dft", "energy_above_hull_meV_per_atom": 40, "magnetic_order": "none"}, "notes_on_the_results": {"notes": ["The parameters are for atoms at rest. Velocities are for the γ ray of 73 keV. The splitting has the sign of eQVzz, for the ground level's tabulated quadrupole moment Q of +751 mb (Stone, IAEA, INDC(NDS)-0833, 2021).", "At Ir, a coarser mesh of k-points changes the quadrupole splitting by 0.06 mm/s.", "By Löwdin's projections in the DFT code, Ir's d orbitals hold 7.88 electrons, and dxy + dx²−y² − (dxz + dyz)/2 − dz² is −0.07, with z along the axis of Vzz. These counts move charge from anions to cations, so they compare only between sites with like neighbours, and to about 0.03 electron. A positive imbalance makes Vzz more positive, but uneven p orbitals, which aren't counted, often outweigh it.", "The isomer shift is against Ir metal, from the density at the nucleus by a straight line that is fitted to the measured shifts of 7 sites. So few sites make the known error itself unsure, and five of them are complex ions, which we calculated in salts of our own choice."]}, "run_times": {"this_property": ["r²SCAN single point with electric field gradients (6 atoms, 4,500 k-points): 71 s on 16 vCPUs (Intel Xeon).", "r²SCAN single point with electric field gradients on a coarser k-mesh as a check (6 atoms, 2,304 k-points): 99 s on 4 vCPUs (Intel Xeon).", "r²SCAN single point (6 atoms, 972 k-points): 66 s on 4 vCPUs (Intel Xeon).", "Together these used 30 vCPU-minutes."]}}